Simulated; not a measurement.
{"formula": "InRuO4", "space_group": "P2/c", "property": "effective masses", "method": {"name": "r²SCAN without spin–orbit coupling or phonons, as the bare bands' conductivity masses, averaged over each edge's carriers at 300 K", "program": "The DFT code and BoltzTraP2 26.3.1", "known_error": "We have no test on magnets or on bands as narrow as its holes', whose masses depend strongly on the functional, and whose real carriers often hop as small polarons."}, "notes": ["A carrier's mass is the harmonic mean over directions.", "The distance to the next band is the least at one k-point, among the states within 0.1 eV of the edge.", "Spin–orbit coupling on its heavy atoms can change the masses markedly.", "The moments are held in their order, which a real crystal may have lost at 300 K. Another order, even of nearly the same energy, can halve or double a heavy mass.", "Coordinates of k are in the reciprocal axes of the conventional cell.", "The remaining notes are on the crystal's structure and ground state.", "r²SCAN can choose the wrong magnetic order, or give one to a crystal that really has none."], "caution": "Some of these results are doubtful; see the notes after them.", "values": {"electron_mass_mₑ": 2.9, "electron_masses_by_direction_mₑ": {"at 16° from c": 1.9, "at 16° from the normal to the bc plane": 2.9, "along b": 6.7}, "electron_density_of_states_mass_mₑ": 7.3, "effective_density_of_conduction_states_at_300_K_per_cm3": 5e+20, "conduction_bottom_at": "near k = (0.36, 0, −0.36)", "distance_to_the_next_conduction_band_of_its_spin_eV": 0.11, "hole_mass_mₑ": 3.4, "hole_masses_by_direction_mₑ": {"at 5° from the normal to the bc plane": 1.9, "at 5° from c": 3.5, "along b": 17}, "hole_density_of_states_mass_mₑ": 3.8, "effective_density_of_valence_states_at_300_K_per_cm3": 1.8e+20, "valence_top_at": "zone-boundary point k = (0.5, 0.5, −0.5)", "distance_to_the_next_valence_band_of_its_spin_eV": 0.15}, "structure": {"cell": {"a": 4.688, "b": 5.74, "c": 5.197, "beta": 92.83}, "sites": [["In", "2e", 0, 0.1725, 0.25], ["Ru", "2f", 0.5, 0.6535, 0.25], ["O", "4g", 0.2465, 0.1241, 0.6017], ["O", "4g", 0.2838, 0.3986, 0.0581]], "relaxed_in": "r²SCAN", "starting_structure": "a calculated one from the Open Quantum Materials Database"}, "ground_state": {"method": "r²SCAN", "program": "dft", "energy_above_hull_meV_per_atom": 0, "magnetic_order": "antiferromagnetic"}, "notes_on_the_results": {"notes": ["The gap of these bands, 0.91 eV, is well under HSE06's, 2.21, so their edges may be other states than the real ones, or have other shapes.", "The remaining notes are on the crystal's structure and ground state.", "Without a U, the gap in r²SCAN of a compound with moments on an open d shell can be several times too narrow.", "The ground state leaves out spin–orbit coupling, which is strong on Ru, and can change or remove the moments, and with them the order and any gap."]}, "run_times": {"this_property": ["r²SCAN single point with band energies, 6 runs (12 atoms, 280 k-points, spin-polarised): from 16 s (bands at 1 k-point) to 40 s (bands at 320 k-points) on 16 vCPUs (AMD EPYC), summing to 3.0 min.", "BoltzTraP2, band interpolation and Boltzmann transport (12 atoms, 10 bands, 624 irreducible k-points): 8 s on 4 vCPUs (AMD EPYC).", "Together these used 48 vCPU-minutes."]}}